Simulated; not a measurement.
{"formula": "Cr23C6", "space_group": "Fm-3m", "property": "relaxed structure and ground state", "method": {"name": "PBE", "program": "dft", "in_general": "The crystal is relaxed with density functional theory in a plane-wave PAW code, using PBE, a GGA functional, with spin. DFT starts from a learned potential's guess (PET-MAD or PET-OMat) where that lies near the starting structure, and from the starting structure too where the guess goes far. A few collinear magnetic orders are tried wherever a moment survives, and the relaxation keeps the starting symmetry unless such an order lowers it. All this is at 0 K, for perfectly ordered crystals, without zero-point energy, spin–orbit coupling, a Hubbard U or long-range dispersion forces."}, "structure": {"cell": {"a": 10.544}, "sites": [["Cr", "4a", 0, 0, 0], ["Cr", "8c", 0.25, 0.25, 0.25], ["Cr", "32f", 0.3813, 0.3813, 0.3813], ["Cr", "48h", 0, 0.1697, 0.1697], ["C", "24e", 0.2767, 0, 0]], "relaxed_in": "PBE", "starting_structure": "a measured one from the Crystallography Open Database", "before_relaxation": {"space_group": "Fm-3m", "cell": {"a": 10.65}, "sites": [["Cr", "4a", 0, 0, 0], ["Cr", "8c", 0.25, 0.25, 0.25], ["Cr", "32f", 0.3809, 0.3809, 0.3809], ["Cr", "48h", 0, 0.1699, 0.1699], ["C", "24e", 0.2765, 0, 0]]}}, "values": {"volume_Å3_per_atom": 10.1, "density_g_per_cm3": 7.19, "formation_energy_eV_per_atom": -0.079, "band_gap_eV": 0.0, "magnetic_order": "none"}, "measured": ["Measured at an unlisted temperature: a = 10.650 Å (Bowman et al., Acta Crystallographica B 28, 3102, 1972; COD 2107332). The relaxed volume is 3.0% smaller. In the measured cell, the relaxed fractional coordinates put every atom within 0.01 Å of its measured place."], "notes_on_the_results": {"notes": ["Relaxed Cr₂₃C₆: space group Fm-3m, 29 atoms in the primitive cell, 10.10 Å³ per atom, 7.19 g/cm³", "Neighbours: Cr1 has 12 Cr at 2.53 Å [cuboctahedron]. Cr2 has 16 Cr (4 at 2.40 and 12 at 2.89 Å). Cr3 has 3 C at 2.09 Å and 10 Cr (1 at 2.40, 3 at 2.50 and 6 at 2.61 Å). Cr4 has 2 C at 2.12 Å (154° apart) and 12 Cr at 2.39 to 2.89 Å. C has 8 Cr (4 at 2.09 and 4 at 2.12 Å) [CCr₈ square antiprism].", "Formation energy: −0.079 eV per atom, from antiferromagnetic bcc Cr (space group Im-3m) and graphite (space group P6_3/mmc).", "Magnetism: no moments. No lower state came from starting with parallel or opposed spins.", "Band gap (PBE): none, so it is a metal. The density of states at the Fermi level, averaged over about 0.1 eV, is 0.70 per eV per atom."]}, "run_times": {"this_calculation": ["The learned potential PET-OMat, first guess at the structure, which DFT may not use (29 atoms): 7 s on 4 vCPUs (Intel Xeon).", "PBE single point, 16 runs (29 atoms): from 8 s (5×5×5 k-mesh, light settings) to 59 s (5×5×5 k-mesh, spin-polarised, light settings) on 4 vCPUs (AMD EPYC), summing to 5.6 min.", "PBE single point, 5 runs (spin-polarised, light settings): from 30 s (58 atoms, 64 k-points) to 1.9 min (29 atoms, 5×5×5 k-mesh) on 16 vCPUs, summing to 4.8 min.", "PBE relaxation, 3 runs (29 atoms, 5×5×5 k-mesh): from 12 s (6 steps) to 37 s (spin-polarised, 9 steps) on 16 vCPUs, summing to 66 s.", "PBE single point, 3 runs (29 atoms, 5×5×5 k-mesh, spin-polarised, light settings): 37 to 41 s each on 4 vCPUs (AMD EPYC), summing to 1.9 min.", "PBE single point with band energies (29 atoms, 6×6×6 k-mesh, bands at 47 k-points): 11 s on 16 vCPUs (AMD EPYC).", "Together these used 2.1 vCPU-hours."]}}